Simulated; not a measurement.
{"formula": "SiC", "space_group": "P6_3mc", "property": "lattice thermal conductivity", "of": {"temperature_K": 600}, "method": {"name": "the phonons' Boltzmann equation with three-phonon, four-phonon and isotope scattering, and wave-like tunnelling between branches, on forces from r²SCAN", "program": "The DFT code, phono3py 4.13 and FourPhonon 1.3, with our own scripts for the force constants", "known_error": "In our test of r²SCAN near 300 K on 44 crystals that are bonded in three dimensions, it lay typically 13% above single crystals' measured values and 50% above polycrystals', and one in ten was off by a factor of 2."}, "notes": ["The conductivity is a mean over directions, for the perfect lattice as it is at 0 K, whether or not that survives to this temperature.", "The force constants were fitted to the forces in 90 randomly displaced supercells, with Born charges found by perturbation theory with r²SCAN.", "The strongest bonds set the cubic forces' share, which says little of a loosely held atom.", "The carriers' medians are weighted by the heat that each mode carries, and that of the free path needn't be the product of the other two. These medians follow whichever modes still carry the heat, so more scattering can raise them.", "Branches are counted from the lowest at each wavevector.", "The phonons' mesh has 675 wavevectors, and a listed mode's share of the heat is that of all its equivalent wavevectors together. The modes nearest Γ also stand for the longer waves that the mesh misses, so their shares, and those of the lowest frequencies, depend on the mesh.", "Tunnelling between branches is in the conductivity, and is left out of the shares of the heat and of the medians. Tunnelling isn't calculated again for any figure in grains, with one isotope or without four-phonon scattering.", "The grains' walls are taken to scatter every phonon.", "Wavevectors q are in the reciprocal axes of the conventional cell.", "The remaining notes are on the crystal's structure and ground state.", "The gap in r²SCAN is typically 20 to 30% too narrow, by our tests."], "caution": "The crystal's structure or ground state is in some doubt; see the notes after the results.", "values": {"conductivity_W_per_m_K": 140, "conductivity_by_axis_W_per_m_K": {"a": 160, "b": 160, "c": 100}, "isotopically_pure_conductivity_W_per_m_K": 150, "conductivity_in_100_nm_grains_W_per_m_K": 60, "lattice_thermal_diffusivity_mm2_per_s": 42, "isochoric_heat_capacity_MJ_per_m3_K": 3.33, "heat_carriers": {"median_free_path_nm": 150, "median_speed_km_per_s": 7.0, "median_lifetime_ps": 18, "percent_of_heat_capacity_that_carries_half_the_heat": 1.7}, "frequency_below_which_heat_is_carried_cm-1": {"50%": 199, "90%": 396}, "percent_of_heat_by_frequency_cm-1": {"0 to 100": 18, "100 to 150": 20, "150 to 200": 12, "200 to 250": 10, "250 to 300": 13, "300 to 350": 11, "350 to 400": 6, "400 to 450": 4, "450 to 500": 2, "over 500": 4}, "percent_of_heat_by_branch": {"1": 20, "2": 18, "3": 11, "4": 11, "5": 8, "6": 3, "7 to 36": 28}, "modes_that_carry_the_most_heat": [{"branch": 4, "at": "q = (1/15, 0, 1/3)", "equivalent_wavevectors": 12, "frequency_cm-1": 134, "speed_km_per_s": 12, "lifetime_ps": 65, "percent_of_heat": 6.1}, {"branch": 2, "at": "q = (1/15, 0, 0)", "equivalent_wavevectors": 6, "frequency_cm-1": 65, "speed_km_per_s": 7.6, "lifetime_ps": 240, "percent_of_heat": 5.6}, {"branch": 1, "at": "q = (1/15, 0, 0)", "equivalent_wavevectors": 6, "frequency_cm-1": 61, "speed_km_per_s": 7.2, "lifetime_ps": 240, "percent_of_heat": 5.3}, {"branch": 3, "at": "q = (1/15, 0, 0)", "equivalent_wavevectors": 6, "frequency_cm-1": 106, "speed_km_per_s": 12, "lifetime_ps": 44, "percent_of_heat": 2.7}, {"branch": 2, "at": "q = (0, 0, 1/3)", "equivalent_wavevectors": 2, "frequency_cm-1": 53, "speed_km_per_s": 7.1, "lifetime_ps": 290, "percent_of_heat": 2.0}, {"branch": 1, "at": "q = (0, 0, 1/3)", "equivalent_wavevectors": 2, "frequency_cm-1": 53, "speed_km_per_s": 7.1, "lifetime_ps": 290, "percent_of_heat": 2.0}, {"branch": 5, "at": "q = (1/15, 1/15, 1/3)", "equivalent_wavevectors": 12, "frequency_cm-1": 193, "speed_km_per_s": 10, "lifetime_ps": 34, "percent_of_heat": 2.0}, {"branch": 1, "at": "q = (1/15, 0, 1/3)", "equivalent_wavevectors": 12, "frequency_cm-1": 84, "speed_km_per_s": 7.4, "lifetime_ps": 44, "percent_of_heat": 1.7}], "heat_capacity_weighted_anharmonic_linewidth_percent_of_frequency": 0.36, "cubic_forces_at_classical_thermal_displacements_percent_of_harmonic": 14, "four_phonon_percent_of_heat_carrying_phonons_scattering": 3, "tunnelling_percent_of_conductivity": 1}, "structure": {"cell": {"a": 3.079, "c": 15.106}, "sites": [["Si", "2a", 0, 0, 0], ["Si", "2b", "1/3", "2/3", 0.1668], ["Si", "2b", "1/3", "2/3", 0.8333], ["C", "2a", 0, 0, 0.3746], ["C", "2b", "1/3", "2/3", 0.0418], ["C", "2b", "1/3", "2/3", 0.7083]], "relaxed_in": "r²SCAN", "starting_structure": "a measured one from the Crystallography Open Database"}, "measured": ["The measured thermal conductivity of the lattice is 320 W/(m K), along c, at 300 K, by time-domain thermoreflectance, on a single crystal (Zheng et al., Physical Review Materials, 2019).", "The measured thermal conductivity of the lattice is 390 W/(m K), in the basal plane, at 300 K, by time-domain thermoreflectance, on a single crystal (Zheng et al., Physical Review Materials, 2019).", "Defects scatter too, so a real sample's value tends to lie below a perfect crystal's."], "ground_state": {"method": "r²SCAN", "program": "dft", "energy_above_hull_meV_per_atom": 0, "magnetic_order": "none"}, "notes_on_the_results": {"notes": ["The conductivity would be 4% higher without four-phonon scattering, and 4% lower in the relaxation-time approximation.", "Our own correction for the longest sound waves, which phono3py's mesh samples poorly, gives 12% of the conductivity.", "A separate calculation of its harmonic spectrum, by frozen waves, found no imaginary mode at its own wavevectors.", "The remaining notes are on the crystal's structure and ground state.", "One structure of this formula that might lie lower, SiC (a second form in space group R3m, with 98 atoms in its primitive cell), went uncalculated, so the energy above the hull may be too low."]}, "run_times": {"this_property": ["Drawing of randomly displaced supercells: 2 s on 4 vCPUs (AMD EPYC).", "r²SCAN single point, 84 runs: from 5 s (48 atoms, 18 k-points) to 31 s (60 atoms, 12 k-points) on 16 vCPUs, summing to 18 min.", "r²SCAN single point, 10 runs (36 atoms, 18 k-points): 13 to 22 s each on 4 vCPUs, summing to 2.7 min.", "r²SCAN DFPT permittivity and Born charges with their ground state (12 atoms, 128 k-points, 128-point k-mesh for the field's response in a reduced basis): 27 s on 16 vCPUs (Intel Xeon).", "phono3py and FourPhonon, phonon Boltzmann transport with three-phonon scattering and randomly sampled four-phonon processes, after a fit of force constants to given forces (12 atoms, 675 three-phonon q-points): 2.4 min on 16 vCPUs (Intel Xeon).", "Together these used 5.6 vCPU-hours."]}}